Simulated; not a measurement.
{"formula": "TmMn12", "space_group": "I-4m2", "property": "dilute substitutional solute", "of": {"solute": "Te"}, "method": {"name": "r²SCAN supercell, relaxed in a fixed cell and corrected for its strain", "program": "our DFT code", "known_error": "In pure non-magnetic metals, plain r²SCAN missed 22 measured heats of solution by 0.13 eV on average and up to 0.5, 32 changes of volume by 0.6 Å³ and up to 3.8, with transition metals' the worst, and 18 bindings with a vacancy by 0.07 eV and up to 0.2, and all three heats at saturation were 0.3 to 0.7 eV too high; no compound was checked; no magnet was checked in this functional."}, "notes": ["One atom of Te took the place of one of Mn or Tm in an antiferromagnetic supercell of 52 atoms that repeats every 10.0 Å, and the atoms were relaxed in the fixed cell. Each of four unlike sites was calculated.", "An element's sites are numbered in the order in which the structure lists them.", "The remaining notes are on the crystal's structure and ground state.", "Tm is calculated as trivalent, with its 4f electrons held in the core, so their moment and levels are left out. Its PAW file is pslibrary's, regenerated with an added f projector that was set by agreement with VASP.", "A non-collinear magnetic order, of which none was calculated, may be lower.", "r²SCAN can give a metal moments that are too large, or that the real one lacks, and can choose the wrong order.", "r²SCAN's large moments on Mn made several metals' volumes over 5% too large in our tests."], "caution": "The crystal's structure or ground state is in some doubt; see the notes after the results.", "values": {"replaces": "Mn", "site": ["Mn", "8i", 0.222, 0, 0.5274], "heat_of_solution_from_its_element_eV": 0.26, "chemical_potential_of_the_replaced_atom_for_that_heat_from_its_element_eV": 0.0, "heat_of_solution_at_saturation_eV": 2.78, "change_of_volume_Å3_per_solute_atom": 9.6}, "structure": {"cell": {"a": 9.02, "c": 5.023}, "sites": [["Tm", "2a", 0, 0, 0], ["Mn", "8h", 0.2465, 0.7465, 0.25], ["Mn", "8i", 0.222, 0, 0.5274], ["Mn", "8i", 0.3513, 0, 0.0354]], "relaxed_in": "r²SCAN", "starting_structure": "a calculated one from the Materials Project"}, "ground_state": {"method": "r²SCAN", "program": "our DFT code", "energy_above_hull_meV_per_atom": 3, "magnetic_order_without_4f_moments": "antiferromagnetic", "kind_of_order_is_decided_in_this_method": false}, "notes_on_the_results": {"notes": ["Its heat of solution on Mn2 is 0.26 eV, counted from trigonal Te (space group P3_121). That is for the growth of the host that favours the solute most, with a chemical potential, counted from the element at 0 K, of 0.00 eV for Mn, in equilibrium with elemental Mn. The heat would be 0.30 eV on Mn3, 0.60 eV on Mn1 and 1.94 eV on Tm, in the growth that favours each. At saturation the heat on Mn2 is 2.78 eV, with chemical potentials, counted from the elements at 0 K, of −2.52 eV for Te and 0.00 eV for Mn, in equilibrium with elemental Mn, solid TmMn₅ (structure by analogy) and solid Tm₅Te₆ from Alexandria. That heat depends on how stable solid TmMn₅ and solid Tm₅Te₆ really are, for which only a predicted structure was used. The higher the heat at saturation, the less dissolves.", "With the Te on Mn2, relaxing moves the nearest atoms: 10 Mn by 0.05 to 0.24 Å outwards. The Te ends 0.17 Å off the site, and as nearest neighbours has 10 Mn at 2.65 to 3.07 Å and 1 Tm at 3.06 Å. By the cell's stress and the host's bulk modulus, each atom of Te would swell the crystal by 9.6 Å³, or 61% of a mean atom's volume. For the fixed cell's strain, 0.02 eV has been taken off its energy there. For a large misfit, larger cells changed the heats by up to 0.2 eV in our three tests, and may change them by more. The Te itself has next to no moment. The cell has a net moment of 4.09 μB.", "On Mn3 the Te would change the volume by +10.1 Å³, and has 11 Mn at 2.72 to 3.05 Å and 1 Tm at 3.17 Å. On Mn1 it would change the volume by +10.1 Å³, and has 10 Mn at 2.59 to 2.95 Å. On Tm it would change the volume by +6.8 Å³, ends 0.63 Å off the site, and has 11 Mn at 2.77 to 3.32 Å.", "No site between the atoms was calculated. Each cell was relaxed again after the Te had been pushed 0.3 Å off its place, so that no symmetry could hold it. That lowered the cell's energy by 0.03 eV for the lone Te on Tm, and the results above are for that form. A lower form may still have been missed. Zero-point motion and the entropy of vibrations are left out. The 4f electrons of Tm are held in the core, so their moments are left out, and their number can't change.", "The remaining notes are on the crystal's structure and ground state.", "The crystal's relaxation began in space group I4/mmm with 13 atoms in the primitive cell, and didn't keep that symmetry.", "The magnetic order is undecided, since the runs disagree on how the lowest states rank.", "Against the structure on which the magnetic orders were first compared, the lowest one's relaxation strains the crystal by up to 1.9% and shifts atoms by up to 0.18 Å."]}, "run_times": {"this_property": ["Choice of a supercell: 2 s on 16 vCPUs (AMD EPYC).", "Our DFT code, r²SCAN single point, 7 runs (spin-polarised): from 2.2 min (26 atoms, 384 k-points) to 19 min (52 atoms, 192 k-points) on 16 vCPUs (Intel Xeon), summing to 64 min.", "Our DFT code, r²SCAN single point (52 atoms, 192 k-points, spin-polarised): 20 min on 32 vCPUs (Intel Xeon).", "Our DFT code, r²SCAN relaxation in a fixed cell, 13 runs (52 atoms, 3×3×3 k-mesh, spin-polarised): from 85 s (5 steps) to 9.6 min (7 steps) on 16 vCPUs, summing to 64 min.", "Together these used 45 vCPU-hours.", "Its runs, timed or not, include those on the perfect crystal, but not any shared ones behind its elements' energies and its competing phases."]}}